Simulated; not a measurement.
{"formula": "SrPd4Zn8", "space_group": "I4/mmm", "property": "electric field gradients and quadrupole couplings", "method": {"name": "r²SCAN", "program": "our DFT code", "known_error": "In our tests on 74 crystals, 83 quadrupole couplings of various elements lay typically 10% from the measured ones, and within 25% four times in five, though small ones can be far off."}, "notes": ["The gradients are for atoms at rest. Vzz is the tensor's principal value of largest size. A coupling is the size of eQVzz/h, for the isotope's tabulated quadrupole moment Q (Stone, IAEA, INDC(NDS)-0833, 2021). A site's number counts its element's sites in the structure's order.", "The gradient at Pd is what is left of large parts that cancel. In our repeats of gradients over 0.3 × 10²¹ V/m² that passed our other checks, our DFT code's and VASP's sizes differed by over a quarter at 3 of 36 sites of Pd and 12 of 55 of Pt."], "caution": "Some of these results are doubtful; see the notes after them.", "structure": {"cell": {"a": 8.784, "c": 5.458}, "sites": [["Sr", "2a", 0, 0, 0], ["Pd", "8f", 0.25, 0.25, 0.25], ["Zn", "8i", 0.3501, 0, 0], ["Zn", "8j", 0.2718, 0.5, 0]], "relaxed_in": "r²SCAN", "starting_structure": "a calculated one from the Alexandria database"}, "values": {"sites": {"Sr": {"Vzz_1e21_V_per_m2": 4.7, "asymmetry": 0.0, "isotope": "87Sr", "quadrupole_coupling_size_MHz": 34.6, "highest_NQR_line_MHz": 5.77}, "Pd": {"Vzz_1e21_V_per_m2": -7.91, "asymmetry": 0.31, "isotope": "105Pd", "quadrupole_coupling_size_MHz": 126, "highest_NQR_line_MHz": 37.2}, "Zn1": {"Vzz_1e21_V_per_m2": -5.08, "asymmetry": 0.24, "Vzz_axis": "at right angles to c", "isotope": "67Zn", "quadrupole_coupling_size_MHz": 15.0, "highest_NQR_line_MHz": 4.44}, "Zn2": {"Vzz_1e21_V_per_m2": -6.8, "asymmetry": 0.41, "Vzz_axis": "at right angles to c", "isotope": "67Zn", "quadrupole_coupling_size_MHz": 20.1, "highest_NQR_line_MHz": 5.84}}}, "ground_state": {"method": "r²SCAN", "program": "our DFT code", "energy_above_hull_meV_per_atom": 52, "magnetic_order": "none"}, "notes_on_the_results": {"notes": ["At Sr and Pd, a coarser mesh of k-points may change the gradient by up to a quarter, or by 0.04 × 10²¹ V/m² where it is small."]}, "run_times": {"this_property": ["Our DFT code, r²SCAN single point with electric field gradients (13 atoms, 864 k-points): 14 s on 16 vCPUs (AMD EPYC).", "Our DFT code, r²SCAN single point with electric field gradients (13 atoms, 384 k-points): 25 s on 4 vCPUs (AMD EPYC).", "Together these used 5.4 vCPU-minutes."]}}